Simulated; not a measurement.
{"formula": "AgZn2F5", "space_group": "Cmcm", "property": "infrared spectrum", "method": {"name": "r²SCAN, from the harmonic vibrations at Γ and the Born charges", "program": "dft", "known_error": "In our tests of r²SCAN on 200 measured infrared and Raman lines of 41 crystals, half of the frequencies were within 1.6% and nine in ten within 7%, soft ones worst, but no intensity was compared with a measurement."}, "notes": ["By symmetry, the optical modes are 8Ag + 5B1g + 3B2g + 8B3g, seen in Raman spectra alone; 7B1u + 7B2u + 4B3u, seen in infrared spectra alone; and 3Au, seen in neither.", "Only a few kinds of bond are examined in naming a mode's motion, so it may also stretch others.", "The lines are at their harmonic, transverse frequencies. Stability away from Γ wasn't calculated. Intensities are areas, averaged over directions and for a mole of the formula as it's written. A relative one has the largest as 100, and is null where symmetry forbids the line. Brackets give the direction of the field that is absorbed. Only the main shares of the kinetic energy are given.", "The remaining notes are on the crystal's structure and ground state.", "r²SCAN puts Cu's and Ag's filled d levels too high, so such a compound's gap is typically 1 to 2 eV too narrow, and can close."], "caution": "Some of these results are doubtful; see the notes after them.", "structure": {"cell": {"a": 3.978, "b": 10.273, "c": 10.075}, "sites": [["Ag", "4c", 0, 0.0649, 0.25], ["Zn", "8f", 0, 0.3576, 0.061], ["F", "4c", 0, 0.3036, 0.25], ["F", "8f", 0, 0.1742, 0.5335], ["F", "8f", 0, 0.4533, 0.6162]], "relaxed_in": "r²SCAN", "starting_structure": "a calculated one from the Alexandria database"}, "values": {"infrared_active_lines": 18, "strongest_line_cm-1": 249, "its_intensity_km_per_mol": 295, "total_intensity_km_per_mol": 1664, "highest_polar_longitudinal_frequency_cm-1": 487, "lines": [{"frequency_cm-1": 46, "symmetry": "B1u (∥ c)", "relative_intensity": 1, "raman_active": false, "kinetic_energy": "Zn 58%, F 39%"}, {"frequency_cm-1": 54, "symmetry": "B1g", "relative_intensity": null, "raman_active": true, "kinetic_energy": "Ag 78%, F 21%"}, {"frequency_cm-1": 59, "symmetry": "Ag", "relative_intensity": null, "raman_active": true, "kinetic_energy": "Ag 95%"}, {"frequency_cm-1": 61, "symmetry": "Au", "relative_intensity": null, "raman_active": false, "kinetic_energy": "Zn 71%, F 29%"}, {"frequency_cm-1": 77, "symmetry": "B2u (∥ b)", "relative_intensity": 4, "raman_active": false, "kinetic_energy": "Ag 64%, Zn 20%, F 15%"}, {"frequency_cm-1": 77, "symmetry": "B3g", "relative_intensity": null, "raman_active": true, "kinetic_energy": "Ag 86%"}, {"frequency_cm-1": 88, "symmetry": "B3u (∥ a)", "relative_intensity": 0, "raman_active": false, "kinetic_energy": "Ag 51%, F 26%, Zn 23%"}, {"frequency_cm-1": 95, "symmetry": "B1u (∥ c)", "relative_intensity": 12, "raman_active": false, "kinetic_energy": "Ag 62%, F 21%, Zn 17%"}, {"frequency_cm-1": 114, "symmetry": "B1g", "relative_intensity": null, "raman_active": true, "kinetic_energy": "F 68%, Zn 28%"}, {"frequency_cm-1": 117, "symmetry": "B3g", "relative_intensity": null, "raman_active": true, "kinetic_energy": "F 58%, Zn 34%"}, {"frequency_cm-1": 125, "symmetry": "B2g", "relative_intensity": null, "raman_active": true, "kinetic_energy": "F 51%, Zn 49%"}, {"frequency_cm-1": 135, "symmetry": "B3u (∥ a)", "relative_intensity": 20, "raman_active": false, "kinetic_energy": "F 76%, Zn 21%"}, {"frequency_cm-1": 140, "symmetry": "Ag", "relative_intensity": null, "raman_active": true, "kinetic_energy": "F 95%"}, {"frequency_cm-1": 145, "symmetry": "B2u (∥ b)", "relative_intensity": 10, "raman_active": false, "kinetic_energy": "F 50%, Zn 49%"}, {"frequency_cm-1": 146, "symmetry": "B1g", "relative_intensity": null, "raman_active": true, "kinetic_energy": "Zn 64%, F 36%"}, {"frequency_cm-1": 148, "symmetry": "B2g", "relative_intensity": null, "raman_active": true, "kinetic_energy": "F 55%, Zn 45%"}, {"frequency_cm-1": 158, "symmetry": "B3g", "relative_intensity": null, "raman_active": true, "kinetic_energy": "F 53%, Zn 44%"}, {"frequency_cm-1": 179, "symmetry": "Au", "relative_intensity": null, "raman_active": false, "kinetic_energy": "F 84%, Zn 16%"}, {"frequency_cm-1": 188, "symmetry": "B1u (∥ c)", "relative_intensity": 15, "raman_active": false, "kinetic_energy": "F 77%, Zn 20%"}, {"frequency_cm-1": 188, "symmetry": "Ag", "relative_intensity": null, "raman_active": true, "kinetic_energy": "Zn 53%, F 45%"}, {"frequency_cm-1": 197, "symmetry": "Ag", "relative_intensity": null, "raman_active": true, "kinetic_energy": "Zn 61%, F 37%"}, {"frequency_cm-1": 203, "symmetry": "B3g", "relative_intensity": null, "raman_active": true, "kinetic_energy": "Zn 75%, F 25%"}, {"frequency_cm-1": 212, "symmetry": "B2u (∥ b)", "relative_intensity": 11, "raman_active": false, "kinetic_energy": "F 83%"}, {"frequency_cm-1": 212, "symmetry": "B1u (∥ c)", "relative_intensity": 5, "raman_active": false, "kinetic_energy": "F 86%", "motion": "stretches Zn–F"}, {"frequency_cm-1": 236, "symmetry": "B1g", "relative_intensity": null, "raman_active": true, "kinetic_energy": "F 81%, Ag 18%"}, {"frequency_cm-1": 249, "symmetry": "Ag", "relative_intensity": null, "raman_active": true, "kinetic_energy": "Zn 62%, F 38%"}, {"frequency_cm-1": 249, "symmetry": "B2u (∥ b)", "relative_intensity": 100, "raman_active": false, "kinetic_energy": "F 70%, Zn 30%"}, {"frequency_cm-1": 250, "symmetry": "B3u (∥ a)", "relative_intensity": 94, "raman_active": false, "kinetic_energy": "F 82%"}, {"frequency_cm-1": 252, "symmetry": "B2u (∥ b)", "relative_intensity": 32, "raman_active": false, "kinetic_energy": "F 91%", "motion": "stretches Zn–F"}, {"frequency_cm-1": 258, "symmetry": "B3g", "relative_intensity": null, "raman_active": true, "kinetic_energy": "F 83%, Zn 16%", "motion": "stretches Zn–F"}, {"frequency_cm-1": 277, "symmetry": "Ag", "relative_intensity": null, "raman_active": true, "kinetic_energy": "F 95%", "motion": "stretches Zn–F"}, {"frequency_cm-1": 278, "symmetry": "B1u (∥ c)", "relative_intensity": 86, "raman_active": false, "kinetic_energy": "F 64%, Zn 36%", "motion": "stretches Zn–F"}, {"frequency_cm-1": 319, "symmetry": "B3g", "relative_intensity": null, "raman_active": true, "kinetic_energy": "F 96%", "motion": "stretches Zn–F"}, {"frequency_cm-1": 342, "symmetry": "Ag", "relative_intensity": null, "raman_active": true, "kinetic_energy": "F 92%", "motion": "stretches Zn–F"}, {"frequency_cm-1": 357, "symmetry": "B1u (∥ c)", "relative_intensity": 38, "raman_active": false, "kinetic_energy": "F 88%", "motion": "stretches Zn–F"}, {"frequency_cm-1": 361, "symmetry": "B2u (∥ b)", "relative_intensity": 18, "raman_active": false, "kinetic_energy": "F 86%", "motion": "stretches Zn–F"}, {"frequency_cm-1": 372, "symmetry": "Au", "relative_intensity": null, "raman_active": false, "kinetic_energy": "F 86%", "motion": "stretches Zn–F"}, {"frequency_cm-1": 375, "symmetry": "B3u (∥ a)", "relative_intensity": 84, "raman_active": false, "kinetic_energy": "F 87%", "motion": "stretches Zn–F"}, {"frequency_cm-1": 398, "symmetry": "B3g", "relative_intensity": null, "raman_active": true, "kinetic_energy": "F 93%", "motion": "stretches Zn–F"}, {"frequency_cm-1": 424, "symmetry": "B2u (∥ b)", "relative_intensity": 1, "raman_active": false, "kinetic_energy": "F 77%, Zn 23%", "motion": "stretches Zn–F"}, {"frequency_cm-1": 436, "symmetry": "Ag", "relative_intensity": null, "raman_active": true, "kinetic_energy": "F 95%", "motion": "stretches Zn–F"}, {"frequency_cm-1": 440, "symmetry": "B1u (∥ c)", "relative_intensity": 32, "raman_active": false, "kinetic_energy": "F 96%", "motion": "stretches Zn–F"}, {"frequency_cm-1": 448, "symmetry": "B2g", "relative_intensity": null, "raman_active": true, "kinetic_energy": "F 94%", "motion": "stretches Zn–F"}, {"frequency_cm-1": 449, "symmetry": "B1g", "relative_intensity": null, "raman_active": true, "kinetic_energy": "F 94%", "motion": "stretches Zn–F"}, {"frequency_cm-1": 469, "symmetry": "B3g", "relative_intensity": null, "raman_active": true, "kinetic_energy": "F 90%", "motion": "stretches Zn–F"}]}, "ground_state": {"method": "r²SCAN", "program": "dft", "energy_above_hull_meV_per_atom": 34, "magnetic_order": "none"}, "notes_on_the_results": {"notes": ["The second strongest line, at 250 cm⁻¹, is 94% as strong as the strongest, so a small error could make them change places.", "The Born charges, as means over directions and each element's atoms, are 1.34 for Ag, 2.30 for Zn and −1.19 for F. A line's dipole needn't follow from the mean Born charges, since their principal values run from 1.11 to 1.63 for Ag and from −1.61 to −0.70 for F."]}, "run_times": {"this_property": ["r²SCAN DFPT Γ-point phonons, permittivity and Born charges with their ground state (16 atoms, 80 k-points, further k-points of its own for the field's response): 46 s on 16 vCPUs (AMD EPYC)."]}}